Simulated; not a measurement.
{"formula": "Sc2CrC2", "space_group": "C2/m", "property": "relaxed structure and formation energy", "method": {"name": "r²SCAN", "program": "dft", "known_error": "On magnetic metals in our tests, it missed measured formation enthalpies by 0.08 eV per atom and volumes by 2% on average. Its competing phases and elements may have used any of our builds. Put on one zero, their energies agreed within 0.13 meV per atom in nine of ten, but about one magnetic run in fifty ended in another state."}, "notes": ["A learned potential took the relaxation's first steps, and DFT finished it. No distortion of lower symmetry was looked for, except any that an order of spins or orbitals brings, so the crystal may be unstable against one.", "The hull is built from a list of measured and predicted phases of these elements, in the same method. Most of those were relaxed by a learned potential and then loosely by DFT, which in a few left the potential's cell as it was.", "In our tests the cohesive energies of 22 transition metals missed by 0.4 eV per atom on average, and a compound carries its elements' errors in proportion.", "The states at the Fermi level are averaged over about 0.1 eV.", "A label such as Sc1 counts that element's sites, in the structure's order.", "The formation energy is relative to hcp Sc (ferromagnetic in r²SCAN, unlike the real metal; the moments lower that metal by about 40 meV per Sc atom), antiferromagnetic bcc Cr and graphite.", "Our list of phases has no other structure of this formula, so none was compared.", "r²SCAN puts the magnetic metals Cr, Fe and Co too low in energy beside many of their compounds, so one that has been made can seem unstable, most of all where that element is among its competing phases. In our tests, the formation energies of CoSb, Co₂P, Zr₂Co, HfCo₂, FeGe, FeSi and Cr₃Si lay about 0.1 to 0.2 eV per atom above measured ones, but those of Pt's alloys with Cr or Fe (CrPt₃, FePt, FePt₃ and Fe₃Pt) lay about as far below.", "r²SCAN can give a metal moments that are too large, or that the real one lacks, and can choose the wrong order."], "values": {"formation_energy_eV_per_atom": -0.441, "energy_above_hull_meV_per_atom": 67, "cohesive_energy_eV_per_atom": 5.8, "band_gap_eV": 0.0, "states_at_fermi_level_per_eV_per_atom": 0.38, "unenhanced_sommerfeld_coefficient_mJ_per_K2_per_mol_of_atoms": 0.89, "density_g_per_cm3": 4.07, "volume_Å3_per_atom": 13.55, "magnetic_order": "antiferromagnetic", "kind_of_order_is_decided_in_this_method": true, "net_moment_μB_per_formula_unit": 0.0, "dimensions_of_bonding": 3, "is_polar": false, "nearest_neighbours_Å": {"Cr–C": 1.85, "Sc–C": 2.22}, "neighbours": {"Sc1": "4 C (1 at 2.22, 1 at 2.35 and 2 at 2.36 Å), 7 Sc at 3.09 to 3.30 Å and 5 Cr (2 at 3.10, 2 at 3.15 and 1 at 3.21 Å)", "Sc2": "5 C at 2.30 to 2.42 Å, 3 Cr (1 at 2.89 and 2 at 3.02 Å) and 8 Sc at 3.19 to 3.41 Å", "Cr": "3 C (1 at 1.85, 1 at 1.88 and 1 at 1.97 Å), 1 Cr at 2.55 Å and 8 Sc at 2.89 to 3.21 Å", "C1": "1 Cr at 1.85 Å and 5 Sc (1 at 2.22, 3 at 2.35 and 1 at 2.42 Å)", "C2": "2 Cr at 1.88 and 1.97 Å (83° apart) and 4 Sc (1 at 2.30, 2 at 2.36 and 1 at 2.39 Å)"}, "lowest_mixture_of_other_formulas": [{"formula": "Sc3CrC4", "space_group": "Immm", "share_of_atoms": 0.457, "formation_energy_eV_per_atom": -0.552, "structure_is_from": "Alexandria"}, {"formula": "Sc4C3", "space_group": "I-43d", "share_of_atoms": 0.4, "formation_energy_eV_per_atom": -0.641, "structure_is_from": "the Materials Project"}, {"formula": "Cr", "share_of_atoms": 0.143}], "energy_above_that_mixture_meV_per_atom": 67}, "structure": {"cell": {"a": 10.307, "b": 4.695, "c": 6.271, "beta": 116.78}, "sites": [["Sc", "4i", 0.0249, 0, 0.2622], ["Sc", "4i", 0.3244, 0, 0.8914], ["Cr", "4i", 0.3619, 0, 0.377], ["C", "4i", 0.1824, 0, 0.1103], ["C", "4i", 0.4916, 0, 0.7235]], "relaxed_in": "r²SCAN", "before_relaxation": {"source": "a calculated one from the Alexandria database", "space_group": "C2/m", "cell": {"a": 10.264, "b": 4.703, "c": 6.242, "beta": 116.65}, "sites": [["Sc", "4i", 0.027, 0, 0.2653], ["Sc", "4i", 0.3223, 0, 0.8888], ["Cr", "4i", 0.3597, 0, 0.3767], ["C", "4i", 0.1808, 0, 0.1059], ["C", "4i", 0.4936, 0, 0.7227]]}}, "notes_on_the_results": {"notes": ["Through its 4 C, Sc1 shares edges with 5 Sc, and corners with 4 Sc (Sc–C–Sc 87 to 172°) and 6 Cr. Through its 5 C, Sc2 shares edges with 7 Sc and 1 Cr, and corners with 4 Sc (Sc–C–Sc 87 to 177°) and 5 Cr. Through its 3 C, Cr shares edges with 1 Sc and 1 Cr, and corners with 11 Sc."]}, "run_times": {"relaxation_and_ground_state": ["The learned potential PET-OMat, first guess at the structure, which DFT may not use (10 atoms): 11 s on 4 vCPUs (Intel Xeon).", "r²SCAN single point, 2 runs (10 atoms): 12 s (72 k-points, spin-polarised) and 16 s (392 k-points, light settings) on 4 vCPUs (Intel Xeon).", "r²SCAN single point, 24 runs (spin-polarised): from 10 s (10 atoms, 400 k-points, light settings) to 48 s (20 atoms, 210 k-points, light settings) on 16 vCPUs (AMD EPYC), summing to 7.8 min.", "r²SCAN relaxation, 8 runs: from 11 s (10 atoms, 288 k-points, 6 steps) to 50 s (20 atoms, 144 k-points, spin-polarised, 7 steps) on 16 vCPUs (AMD EPYC), summing to 4.2 min.", "r²SCAN single point, 2 runs (20 atoms, spin-polarised, light settings): 39 s (210 k-points) and 49 s (200 k-points) on 16 vCPUs (AMD EPYC).", "r²SCAN single point with band energies (20 atoms, 384 k-points, bands at 252 k-points, spin-polarised): 88 s on 16 vCPUs (AMD EPYC).", "Together these used 4.0 vCPU-hours."]}}